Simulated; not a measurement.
{"formula": "NaClO2·3H2O", "space_group": "P-1", "property": "dielectric response", "method": {"name": "r²SCAN perturbation theory for the field, and r²SCAN+rVV10 finite displacements for the vibrations, at 0 K", "program": "dft"}, "notes": ["Harmonic stretches of bonds to H lie several per cent above the real ones.", "Any group that turns in the real crystal, and would add to the static permittivity, is held here in one orientation.", "The indices and the reflectance, at normal incidence, hold well below the gap and above the vibrations, and the polarisability is by Clausius and Mossotti's relation. A single permittivity is a mean over directions, and the single index and the reflectance follow from the mean electronic permittivity. The principal indices are listed lowest first, and the birefringence is their spread.", "Tensors have x along a and y in the plane of a and b, and a Born tensor is that of the atom at its site's listed position, with a row for each direction of the field. An element's sites are numbered in the structure's order.", "The listed frequencies are harmonic, at Γ and transverse, with each degenerate set given once. Stability away from Γ wasn't calculated.", "The remaining notes are on the crystal's structure and ground state.", "The gap in r²SCAN+rVV10 is typically 20 to 30% too narrow, by our tests."], "values": {"static_permittivity": 4.0, "electronic_permittivity": 2.22, "ionic_permittivity": 1.78, "refractive_index": 1.49, "principal_refractive_indices": [1.448, 1.471, 1.551], "birefringence": 0.102, "reflectance_below_the_gap": 0.039, "electronic_polarisability_Å3_per_formula_unit": 8.94, "static_permittivity_tensor": [[4.23, 0.08, 0.14], [0.08, 3.76, -0.15], [0.14, -0.15, 4.0]], "electronic_permittivity_tensor": [[2.29, 0.03, 0.12], [0.03, 2.1, 0.03], [0.12, 0.03, 2.28]], "born_charges_e": [{"site": "Na", "mean": 1.08, "tensor": [[1.08, 0.06, 0.03], [0.01, 1.06, 0.02], [0.04, 0.07, 1.09]]}, {"site": "H1", "mean": 0.57, "tensor": [[0.46, -0.41, -0.06], [-0.23, 0.95, 0.01], [-0.01, -0.09, 0.29]]}, {"site": "H2", "mean": 0.59, "tensor": [[0.6, -0.19, 0.43], [-0.11, 0.38, -0.14], [0.27, -0.18, 0.78]]}, {"site": "H3", "mean": 0.57, "tensor": [[0.76, 0.25, 0.2], [0.27, 0.52, 0.19], [0.21, 0.19, 0.45]]}, {"site": "H4", "mean": 0.61, "tensor": [[0.32, -0.07, 0.07], [0.07, 0.6, -0.35], [-0.09, -0.59, 0.89]]}, {"site": "H5", "mean": 0.54, "tensor": [[0.47, 0.29, -0.25], [0.21, 0.72, -0.26], [-0.14, -0.18, 0.44]]}, {"site": "H6", "mean": 0.47, "tensor": [[0.43, -0.03, -0.13], [-0.11, 0.34, 0.11], [-0.31, 0.11, 0.64]]}, {"site": "Cl", "mean": 1.04, "tensor": [[1.57, 0.26, 0.54], [0.18, 0.41, 0.32], [0.68, 0.37, 1.15]]}, {"site": "O1", "mean": -1.12, "tensor": [[-1.2, 0.22, -0.25], [0.03, -1.16, 0.04], [-0.2, 0.12, -1.0]]}, {"site": "O2", "mean": -1.02, "tensor": [[-0.85, 0.03, -0.01], [-0.02, -0.9, 0.1], [0.19, 0.25, -1.31]]}, {"site": "O3", "mean": -1.17, "tensor": [[-1.66, 0.09, -0.06], [-0.05, -1.0, 0.11], [-0.59, 0.08, -0.85]]}, {"site": "O4", "mean": -1.04, "tensor": [[-1.1, -0.28, 0.05], [-0.23, -1.11, 0], [-0.01, -0.03, -0.92]]}, {"site": "O5", "mean": -1.12, "tensor": [[-0.88, -0.21, -0.56], [-0.01, -0.81, -0.14], [-0.04, -0.12, -1.65]]}], "infrared_active_frequencies_cm-1": [67, 80, 104, 112, 152, 167, 193, 198, 221, 235, 254, 260, 285, 290, 322, 408, 575, 638, 671, 675, 725, 745, 757, 801, 817, 838, 844, 1607, 1640, 1696, 3333, 3363, 3442, 3490, 3523, 3617], "permittivity_that_each_adds": [0.02, 0.12, 0.12, 0.12, 0.11, 0.04, 0.05, 0.05, 0.03, 0.24, 0.2, 0.06, 0.01, 0.03, 0.03, 0.04, 0.04, 0.06, 0.03, 0.03, 0.02, 0.01, 0.07, 0.05, 0.05, 0.04, 0.04, 0.01, 0.01, 0.0, 0.02, 0.01, 0.01, 0.01, 0.01, 0.01], "other_optical_frequencies_cm-1": [68, 79, 91, 101, 106, 134, 142, 147, 170, 183, 200, 207, 237, 245, 251, 258, 318, 330, 411, 564, 574, 637, 658, 683, 716, 731, 803, 825, 845, 872, 1693, 1698, 1709, 3325, 3373, 3436, 3472, 3516, 3604], "highest_polar_longitudinal_frequency_cm-1": 3641}, "structure": {"cell": {"a": 5.301, "b": 6.348, "c": 8.625, "alpha": 72.03, "beta": 86.16, "gamma": 69.78}, "sites": [["Na", "2i", 0.2326, 0.0459, 0.1014], ["H", "2i", 0.0968, 0.9391, 0.6461], ["H", "2i", 0.124, 0.8143, 0.4342], ["H", "2i", 0.2005, 0.1832, 0.7591], ["H", "2i", 0.2392, 0.5952, 0.0684], ["H", "2i", 0.3125, 0.3778, 0.7615], ["H", "2i", 0.3601, 0.7253, 0.9153], ["Cl", "2i", 0.3904, 0.3264, 0.3766], ["O", "2i", 0.0114, 0.9111, 0.3352], ["O", "2i", 0.2153, 0.7517, 0.99], ["O", "2i", 0.3153, 0.663, 0.6243], ["O", "2i", 0.3211, 0.2172, 0.8217], ["O", "2i", 0.3219, 0.3168, 0.2053]], "relaxed_in": "r²SCAN+rVV10", "starting_structure": "a measured one from the Crystallography Open Database"}, "ground_state": {"method": "r²SCAN+rVV10", "program": "dft", "energy_above_hull_meV_per_atom": 96, "magnetic_order": "none"}, "notes_on_the_results": {"notes": ["Of the 1.78 that the ions add to the mean permittivity, 0.24 comes from the vibration at 235 cm⁻¹ (kinetic energy 56% O and 41% Na) and 0.20 from that at 254 cm⁻¹ (71% O and 24% Na). The lowest vibration that adds 0.1 or more is at 80 cm⁻¹ (58% O and 33% Cl), and adds 0.12. The polar vibrations' mean frequency, weighted by what each adds and taken over inverse squares, is 173 cm⁻¹. That leaves out those under 80 cm⁻¹, which together add only 0.02.", "The lowest optical vibration's kinetic energy is 58% Cl, 23% O and 16% Na, and the highest one's 94% H.", "The structure's symmetry forbids piezoelectricity.", "The remaining notes are on the crystal's structure and ground state.", "Its volume ends 8% smaller than in the measured structure from which it began. The calculation leaves out thermal and zero-point expansion."], "on_the_method": {"known_error": "In our tests against measurements, in r²SCAN, electronic permittivities of main-group and closed-shell compounds were typically 4% too high (65 crystals), and static ones under 20 were 4% off (85, mostly measured at room temperature), but no tested crystal was molecular or hydrogen-bonded."}}, "run_times": {"this_property": ["r²SCAN+rVV10 finite-difference Γ-point phonons with their ground state (26 atoms, 48 k-points): 4.0 min on 16 vCPUs (AMD EPYC).", "r²SCAN DFPT permittivity and Born charges with their ground state (26 atoms, 48 k-points, further k-points of its own for the field's response): 13 s on 16 vCPUs (AMD EPYC).", "Together these used 67 vCPU-minutes."]}}